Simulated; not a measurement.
{"formula": "Au2AgSb", "space_group": "Pmc2_1", "property": "orbital make-up of the electronic states", "method": {"name": "r²SCAN, with Löwdin's projections of the states", "program": "our DFT code", "known_error": "In our tests on 61 crystals, our DFT code and VASP agreed within 0.05 eV on a centre and 1 point on a share nine times in ten, but another choice of orbitals often changes a share by 10 to 60% of itself, and typically moves a centre by 0.1 eV, or by 0.3 for an early metal's d and 0.7 for a metal's p."}, "notes": ["Our DFT code projects the states on free atoms' orbitals, made orthogonal by Löwdin's method, and our own script averages over energy, so counts and shares are approximate.", "A shell's centre is the mean energy of the middle 80% of its filled states, over all its element's atoms, and its marks are the means around their 10% and 90% points. Its count includes its share of the bonds, so a formally empty shell has one too.", "Energies are from the Fermi level, and states are counted down to −12 eV, or −17 for Sb 5s and Sb 5p. A shell may have gaps between its marks, so its centre is a mean and needn't be a level. Weight in a distant band can pull a mark far out, and the centre too.", "Densities of states are of both spins, and are converged to about 5%, except beside narrow peaks and in dips. Those at the Fermi level are averaged over about 0.1 eV, so beside a steep edge they take in its tail.", "The rest of the states lies in shells that aren't named, such as most elements' outer s, or in no orbital, as between the atoms. Most metals' empty p shells aren't projected on, so their neighbours' counts and shares take in part of that weight.", "These states are calculated without spin–orbit coupling, which would split Au 5d and Sb 5p."], "values": {"filled_shells": {"Au 5d": {"electrons_per_atom": 9.7, "centre_eV": -4.65, "lower_mark_eV": -6.2, "upper_mark_eV": -3.0}, "Ag 4d": {"electrons_per_atom": 9.9, "centre_eV": -4.75, "lower_mark_eV": -6.1, "upper_mark_eV": -3.5}, "Sb 5s": {"electrons_per_atom": 1.9, "centre_eV": -9.47, "lower_mark_eV": -11.2, "upper_mark_eV": -2.6}, "Sb 5p": {"electrons_per_atom": 3.5, "centre_eV": -3.8, "lower_mark_eV": -6.9, "upper_mark_eV": -0.6}}, "states_at_the_fermi_level_per_eV_per_atom": 0.33, "mean_states_per_eV_per_atom_in_ranges_from_the_fermi_level": {"−1.5 to 0 eV": 0.37, "−0.3 to 0 eV": 0.33, "0 to 0.3 eV": 0.34, "0 to 1.5 eV": 0.32}, "shares_at_the_fermi_level_percent": {"Sb 5p": 44, "Au 5d": 17, "Ag 4d": 4, "Sb 5s": 3, "the rest": 32}, "states_at_the_fermi_level_per_eV_per_atom_of_its_element": {"Au 5d": 0.11, "Ag 4d": 0.047, "Sb 5s": 0.044, "Sb 5p": 0.59}}, "structure": {"cell": {"a": 4.526, "b": 6.136, "c": 5.763}, "sites": [["Au", "2a", 0, 0.0351, 0], ["Au", "2b", 0.5, 0.3002, 0.008], ["Ag", "2a", 0, 0.4672, 0.2768], ["Sb", "2b", 0.5, 0.2281, 0.5204]], "relaxed_in": "r²SCAN", "starting_structure": "a calculated one from the Alexandria database"}, "ground_state": {"method": "r²SCAN", "program": "our DFT code", "energy_above_hull_meV_per_atom": 101, "magnetic_order": "none"}, "notes_on_the_results": {"notes": ["Within 1.5 eV of the Fermi level the density of states, per eV and atom and averaged over about 0.1 eV, is highest (0.43) at −1.25 eV. Within 1.5 eV of the Fermi level it is lowest (0.26) at the upper end of that range."]}, "run_times": {"this_property": ["Our DFT code, r²SCAN single point with density of states (8 atoms, 288 k-points, 1,980-point k-mesh for the density of states): 54 s on 16 vCPUs (Intel Xeon)."]}}